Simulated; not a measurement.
{"formula": "C7H14Br2O3", "space_group": "Pmn2_1", "property": "orbital make-up of the electronic states", "method": {"name": "r²SCAN+rVV10, with Löwdin's projections of the states", "program": "our DFT code", "known_error": "In our tests on 61 crystals, our DFT code and VASP agreed within 0.05 eV on a centre and 1 point on a share nine times in ten, but another choice of orbitals often changes a share by 10 to 60% of itself, and typically moves a centre by 0.1 eV, or by 0.3 for an early metal's d and 0.7 for a metal's p."}, "notes": ["Our DFT code projects the states on free atoms' orbitals, made orthogonal by Löwdin's method, and our own script averages over energy, so counts and shares are approximate.", "A shell's centre is the mean energy of the middle 80% of its filled states, over all its element's atoms, and its marks are the means around their 10% and 90% points. Its count includes its share of the bonds, so a formally empty shell has one too.", "What a shell has below the lowest energy that is counted, as in the 2s bands of N, O and F, is left out, so its count can be short.", "Energies are from the valence-band top, and states are counted down to −12 eV. A shell may have gaps between its marks, so its centre is a mean and needn't be a level. Weight in a distant band can pull a mark far out, and the centre too.", "The shares of the highest filled and the lowest empty state are means over any states that are degenerate with them. Those within 0.3 eV can differ, since a flatter band nearby can outweigh that state.", "The rest of the states lies in shells that aren't named, such as most elements' outer s, or in no orbital, as between the atoms.", "These states are calculated without spin–orbit coupling, which would split Br 4p.", "The remaining notes are on the crystal's structure and ground state.", "In a crystal of molecules, the gap in r²SCAN+rVV10 was typically 35 to 45% narrower than by G₀W₀ in our tests."], "values": {"filled_shells": {"C 2p": {"electrons_per_atom": 2.8, "centre_eV": -4.46, "lower_mark_eV": -7.8, "upper_mark_eV": -2.3}, "H 1s": {"electrons_per_atom": 0.7, "centre_eV": -4.57, "lower_mark_eV": -9.7, "upper_mark_eV": -1.6}, "O 2p": {"electrons_per_atom": 4.5, "centre_eV": -3.12, "lower_mark_eV": -8.3, "upper_mark_eV": -0.5}, "Br 4p": {"electrons_per_atom": 5.1, "centre_eV": -1.76, "lower_mark_eV": -4.8, "upper_mark_eV": -0.6}}, "shares_within_0.3_eV_of_the_valence_band_top_percent": {"O 2p": 67, "H 1s": 20, "C 2p": 10, "the rest": 3}, "shares_within_0.3_eV_of_the_conduction_band_bottom_percent": {"Br 4p": 42, "C 2p": 24, "H 1s": 2, "the rest": 32}, "shares_of_the_highest_filled_state_percent": {"O 2p": 68, "H 1s": 19, "C 2p": 10, "the rest": 3}, "shares_of_the_lowest_empty_state_percent": {"Br 4p": 40, "C 2p": 27, "H 1s": 2, "the rest": 31}}, "structure": {"cell": {"a": 11.756, "b": 10.492, "c": 4.285}, "sites": [["C", "2a", 0, 0.0495, 0], ["C", "2a", 0, 0.5922, 0.3456], ["C", "2a", 0, 0.7276, 0.2339], ["C", "4b", 0.099, 0.4016, 0.3442], ["C", "4b", 0.2036, 0.3351, 0.2291], ["H", "2a", 0, -0.0192, 0.1881], ["H", "2a", 0, 0.1478, 0.0791], ["H", "2a", 0, 0.5859, 0.6026], ["H", "2a", 0, 0.7312, -0.0206], ["H", "4b", 0.0757, 0.7762, 0.3211], ["H", "4b", 0.0946, 0.4042, 0.601], ["H", "4b", 0.2066, 0.3354, -0.0253], ["H", "4b", 0.2041, 0.2368, 0.3123], ["H", "4b", 0.2213, 0.6162, 0.8193], ["O", "2a", 0, 0.3378, 0.234], ["O", "4b", 0.0984, 0.5291, 0.2339], ["Br", "4b", 0.1369, 0.0218, 0.7568]], "relaxed_in": "r²SCAN+rVV10", "starting_structure": "a measured one from the Crystallography Open Database"}, "ground_state": {"method": "r²SCAN+rVV10", "program": "our DFT code", "energy_above_hull_meV_per_atom": 183, "magnetic_order": "none"}, "notes_on_the_results": {"notes": ["The remaining notes are on the crystal's structure and ground state.", "Its volume ends 8% smaller than in the measured structure from which it began. The calculation leaves out thermal and zero-point expansion."]}, "run_times": {"this_property": ["Our DFT code, r²SCAN+rVV10 single point with density of states (52 atoms, 54 k-points, 390-point k-mesh for the density of states): 89 s on 16 vCPUs (AMD EPYC)."]}}